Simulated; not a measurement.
{"formula": "Ba8Pt2Au3", "space_group": "C2/m", "property": "Bader charges", "method": {"name": "r²SCAN, with Bader's analysis of the density", "program": "our DFT code", "known_error": "In our tests on over 100 crystals, our DFT code's and VASP's mean charges of an element differed by 0.01 e in the median, and by about 0.3 e at most, in perchlorates, where our DFT code's match a calculation with all the electrons."}, "notes": ["Sites are numbered by element in the order of the structure's list, and are given only where an element's atoms differ by 0.05 e or more.", "A Bader charge is not an oxidation state: in a salt it's usually smaller, and in an alloy it also counts how the atoms share the space.", "Our own script averages the atoms' charges, and gives any maximum of the density on a bond between two like atoms of a non-metal or metalloid to those atoms.", "Electrons between the atoms, as in an electride, count as an atom's unless the density has a maximum there.", "The values leave out spin–orbit coupling."], "structure": {"cell": {"a": 16.163, "b": 9.312, "c": 8.038, "beta": 109.33}, "sites": [["Ba", "4i", 0.1247, 0, 0.7406], ["Ba", "4i", 0.3718, 0, 0.2812], ["Ba", "8j", 0.1331, 0.2411, 0.2704], ["Pt", "4i", 0.2516, 0, 0.5112], ["Au", "2a", 0, 0, 0], ["Au", "4h", 0, 0.2486, 0.5]], "relaxed_in": "r²SCAN", "starting_structure": "a calculated one from the Alexandria database"}, "values": {"mean_charges_e": {"Ba": 0.98, "Pt": -1.76, "Au": -1.43}, "charges_of_unlike_sites_e": {"Ba1": 1.0, "Ba2": 0.77, "Ba3": 1.07, "Au1": -1.36, "Au2": -1.46}, "mean_basin_volumes_Å3": {"Ba": 42.6, "Pt": 45.0, "Au": 46.6}}, "ground_state": {"method": "r²SCAN", "program": "our DFT code", "energy_above_hull_meV_per_atom": 19, "magnetic_order": "none"}, "run_times": {"this_property": ["Our DFT code, r²SCAN single point with Bader charges (13 atoms, 162 k-points): 26 s on 16 vCPUs (AMD EPYC)."]}}